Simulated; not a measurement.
{"formula": "Tl4Ta2S11", "space_group": "P-1", "property": "formation and cohesive energy", "units": {"formation energy": "eV per atom", "cohesive energy": "eV per atom"}, "notes": ["The measured volume is a single paper's, mostly at room temperature, and other papers' can differ from it by 1 or 2%.", "These energies are for 0 K, without zero-point motion, and without spin–orbit coupling unless their method names it.", "The starting structure is a measured one from the Crystallography Open Database, with 34 atoms in the primitive cell.", "A method without structure_from relaxed the crystal itself. Its time sums all of its runs on this crystal, with any search of magnetic orders. A method with structure_from starts from that ground state, whose runs its time leaves out, and so does one with relaxed_again_from, which then relaxes the crystal by its own method. Runs on elements and free atoms, which many crystals share, are mostly left out too. Machines differ, so like runs' times can differ severalfold. K-points are counted before symmetry."], "caution": "Some of these results are doubtful; see the notes after them.", "calculated": {"the local density approximation": [{"method": "LDA", "program": "our DFT code", "notes": ["Its PAW files were made for PBE, and in tests two programs' LDA formation energies typically differed by 0.01 eV per atom, and by 0.02 in oxides."], "values": {"formation energy": -0.57}, "volume_above_measured_percent": -9.0, "vCPU_hours": 0.95, "longest_run": "Our DFT code, LDA single point with band energies (34 atoms, 18 k-points, bands at 74 k-points): 67 s on 16 vCPUs (AMD EPYC)"}], "GGAs": [{"method": "BLYP", "program": "our DFT code", "caution": "Some of these results are doubtful; see the notes after them.", "values": {"formation energy": -0.637}, "volume_above_measured_percent": 27.5, "vCPU_hours": 1.1, "longest_run": "Our DFT code, BLYP relaxation (34 atoms, 18 k-points, 14 steps): 57 s on 16 vCPUs (AMD EPYC)"}, {"method": "PBE", "program": "VASP 6.6.1", "values": {"formation energy": -0.577}, "volume_above_measured_percent": 10.9}, {"method": "PBE", "program": "our DFT code", "values": {"formation energy": -0.581}, "volume_above_measured_percent": 10.9, "vCPU_hours": 0.87, "longest_run": "Our DFT code, PBE relaxation (34 atoms, 18 k-points, 12 steps): 57 s on 16 vCPUs (Intel Xeon)"}, {"method": "PBEsol", "program": "our DFT code", "values": {"formation energy": -0.569}, "volume_above_measured_percent": -2.6, "vCPU_hours": 0.86, "longest_run": "Our DFT code, PBEsol single point with band energies (34 atoms, 18 k-points, bands at 84 k-points): 51 s on 16 vCPUs (Intel Xeon)"}, {"method": "PBEsol", "program": "VASP 6.6.1", "values": {"formation energy": -0.566}, "volume_above_measured_percent": -2.6}, {"method": "revPBE", "program": "our DFT code", "caution": "Some of these results are doubtful; see the notes after them.", "values": {"formation energy": -0.566}, "volume_above_measured_percent": 32.4, "vCPU_hours": 0.85, "longest_run": "Our DFT code, revPBE relaxation (34 atoms, 18 k-points, 15 steps): 64 s on 16 vCPUs (AMD EPYC)"}, {"method": "RPBE", "program": "our DFT code", "caution": "Some of these results are doubtful; see the notes after them.", "values": {"formation energy": -0.577}, "volume_above_measured_percent": 35.6, "vCPU_hours": 1.1, "longest_run": "Our DFT code, RPBE relaxation (34 atoms, 18 k-points, 14 steps): 63 s on 16 vCPUs (Intel Xeon)"}], "GGAs with dispersion forces": [{"method": "BEEF-vdW", "program": "VASP 6.6.1", "values": {"formation energy": -0.61}, "volume_above_measured_percent": 14.0}, {"method": "optB86b-vdW", "program": "VASP 6.6.1", "values": {"formation energy": -0.607}, "volume_above_measured_percent": -0.6}, {"method": "optB88-vdW", "program": "VASP 6.6.1", "values": {"formation energy": -0.638}, "volume_above_measured_percent": 2.0}, {"method": "PBE+D3", "program": "our DFT code", "caution": "Some of these results are doubtful; see the notes after them.", "values": {"formation energy": -0.585}, "volume_above_measured_percent": 2.5, "vCPU_hours": 0.89, "longest_run": "Our DFT code, PBE+D3 relaxation (34 atoms, 18 k-points, 15 steps): 70 s on 16 vCPUs (Intel Xeon)", "notes_on_the_results": {"notes": ["D3's coefficients change steeply with this crystal's size, which may have given it a false cell, energy, modulus or magnetic order."]}}, {"method": "rev-vdW-DF2", "program": "VASP 6.6.1", "values": {"formation energy": -0.609}, "volume_above_measured_percent": 0.1}, {"method": "revPBE+D3", "program": "our DFT code", "caution": "Some of these results are doubtful; see the notes after them.", "values": {"formation energy": -0.608}, "volume_above_measured_percent": 8.0, "vCPU_hours": 0.91, "longest_run": "Our DFT code, revPBE+D3 relaxation (34 atoms, 18 k-points, 12 steps): 56 s on 16 vCPUs (Intel Xeon)", "notes_on_the_results": {"notes": ["D3's coefficients change steeply with this crystal's size, which may have given it a false cell, energy, modulus or magnetic order."]}}, {"method": "rVV10", "program": "VASP 6.6.1", "values": {"formation energy": -0.598}, "volume_above_measured_percent": 2.2}, {"method": "vdW-DF-cx", "program": "VASP 6.6.1", "values": {"formation energy": -0.592}, "volume_above_measured_percent": -2.8}, {"method": "vdW-DF2", "program": "VASP 6.6.1", "values": {"formation energy": -0.689}, "volume_above_measured_percent": 14.5}, {"method": "vdW-DF3-opt2", "program": "VASP 6.6.1", "values": {"formation energy": -0.608}, "volume_above_measured_percent": -1.3}], "meta-GGAs": [{"method": "LAK", "program": "VASP 6.6.1", "values": {"formation energy": -0.737}, "volume_above_measured_percent": 10.0}, {"method": "MS2", "program": "VASP 6.6.1", "values": {"formation energy": -0.578}, "volume_above_measured_percent": 2.7}, {"method": "OFR2", "program": "VASP 6.6.1", "notes": ["In our tests this functional took one or more elements, which it isn't run on, to energies that seem too low by over 0.1 eV per atom. A compound could do the same."], "values": {"formation energy": -0.623}, "volume_above_measured_percent": -0.7}, {"method": "revTPSS", "program": "VASP 6.6.1", "notes": ["In our tests this functional took one or more elements, which it isn't run on, to energies that seem too low by over 0.1 eV per atom. A compound could do the same."], "values": {"formation energy": -0.57}, "volume_above_measured_percent": 2.8}, {"method": "r²SCAN", "program": "our DFT code", "values": {"formation energy": -0.68, "cohesive energy": 4.02}, "volume_above_measured_percent": 4.0, "vCPU_hours": 0.96, "longest_run": "Our DFT code, r²SCAN relaxation (34 atoms, 60 k-points, 2 steps): 45 s on 16 vCPUs (Intel Xeon)"}, {"method": "r²SCAN", "program": "VASP 6.6.1", "values": {"formation energy": -0.681, "cohesive energy": 3.99}, "volume_above_measured_percent": 4.0}, {"method": "r²SCAN+D3", "program": "our DFT code", "values": {"formation energy": -0.672}, "volume_above_measured_percent": -0.5, "vCPU_hours": 1.1, "longest_run": "Our DFT code, r²SCAN+D3 relaxation (34 atoms, 18 k-points, 12 steps): 54 s on 16 vCPUs (AMD EPYC)"}, {"method": "r²SCAN+D4", "program": "our DFT code", "values": {"formation energy": -0.688}, "volume_above_measured_percent": 1.9, "vCPU_hours": 0.95, "longest_run": "Our DFT code, r²SCAN+D4 single point with band energies (34 atoms, 18 k-points, bands at 83 k-points): 53 s on 16 vCPUs (Intel Xeon)"}, {"method": "r²SCAN+rVV10", "program": "our DFT code", "values": {"formation energy": -0.667, "cohesive energy": 4.19}, "volume_above_measured_percent": -1.1, "vCPU_hours": 1.0, "longest_run": "Our DFT code, r²SCAN+rVV10 single point with band energies (34 atoms, 18 k-points, bands at 83 k-points): 45 s on 16 vCPUs (Intel Xeon)"}, {"method": "r²SCAN+rVV10, corrected for spin–orbit coupling", "program": "our DFT code", "structure_from": "r²SCAN+rVV10", "spin_orbit_shift_from": {"formation energy": "r²SCAN+rVV10+SOC in our DFT code"}, "values": {"formation energy": -0.629}, "vCPU_hours": 0.37, "longest_run": "Our DFT code, r²SCAN+rVV10+SOC single point with band energies (34 atoms, 12 k-points, bands at 15 k-points): 84 s on 16 vCPUs (AMD EPYC)"}, {"method": "r²SCAN, corrected for spin–orbit coupling", "program": "our DFT code", "structure_from": "r²SCAN", "spin_orbit_shift_from": {"formation energy": "r²SCAN+SOC in our DFT code"}, "values": {"formation energy": -0.641}, "vCPU_hours": 0.19, "longest_run": "Our DFT code, r²SCAN+SOC single point with band energies (34 atoms, 12 k-points, bands at 16 k-points): 42 s on 16 vCPUs (AMD EPYC)"}], "hybrid functionals": [{"method": "B3LYP", "program": "our DFT code", "values": {"formation energy": -0.71}, "volume_above_measured_percent": 21.6, "vCPU_hours": 3.8, "longest_run": "Our DFT code, B3LYP relaxation (34 atoms, 8 k-points, 9 steps): 2.8 min on 32 vCPUs (AMD EPYC)"}, {"method": "HSE06", "program": "our DFT code", "values": {"formation energy": -0.646}, "volume_above_measured_percent": 9.7, "vCPU_hours": 2.8, "longest_run": "Our DFT code, HSE06 relaxation (34 atoms, 8 k-points, 8 steps): 88 s on 32 vCPUs (AMD EPYC)"}, {"method": "HSE06", "program": "VASP 6.6.1", "values": {"formation energy": -0.64}, "volume_above_measured_percent": 9.3}, {"method": "HSE06+D3", "program": "our DFT code", "values": {"formation energy": -0.615}, "volume_above_measured_percent": -4.8, "vCPU_hours": 2.2, "longest_run": "Our DFT code, HSE06+D3 relaxation (34 atoms, 8 k-points, 8 steps): 79 s on 32 vCPUs (AMD EPYC)"}, {"method": "HSEsol", "program": "our DFT code", "values": {"formation energy": -0.634}, "volume_above_measured_percent": -0.2, "vCPU_hours": 11, "longest_run": "Our DFT code, HSEsol relaxation (34 atoms, 8 k-points, 7 steps): 16 min on 32 vCPUs (AMD EPYC)"}, {"method": "PBE0", "program": "our DFT code", "values": {"formation energy": -0.66}, "volume_above_measured_percent": 9.4, "vCPU_hours": 3.4, "longest_run": "Our DFT code, PBE0 relaxation (34 atoms, 8 k-points, 9 steps): 2.6 min on 32 vCPUs (AMD EPYC)"}, {"method": "r²SCAN0", "program": "our DFT code", "values": {"formation energy": -0.725}, "volume_above_measured_percent": 5.0, "vCPU_hours": 3.5, "longest_run": "Our DFT code, r²SCAN0 relaxation (34 atoms, 8 k-points, 10 steps): 3.6 min on 32 vCPUs (AMD EPYC)"}, {"method": "r²SCANh", "program": "our DFT code", "values": {"formation energy": -0.698}, "volume_above_measured_percent": 4.5, "vCPU_hours": 2.8, "longest_run": "Our DFT code, r²SCANh relaxation (34 atoms, 8 k-points, 9 steps): 1.9 min on 32 vCPUs (AMD EPYC)"}, {"method": "HSE06, corrected for spin–orbit coupling", "program": "our DFT code", "structure_from": "HSE06", "spin_orbit_shift_from": {"formation energy": "r²SCAN+SOC in our DFT code"}, "values": {"formation energy": -0.607}, "vCPU_hours": 6.8, "longest_run": "Our DFT code, HSE06+SOC single point with band energies (34 atoms, 6 k-points, bands at 2 k-points): 12 min on 32 vCPUs (Intel Xeon)"}]}, "without_a_value": [{"methods": ["AM05 in VASP"], "why": "It ran, and gave no value of this that we count. Its report says: Elemental S couldn't be calculated in AM05, so there is no formation energy."}, {"methods": ["r²SCAN in ABINIT"], "why": "It gave no result. Our own script stopped ABINIT's run of band energies, because its log had been silent for 30 minutes. But ABINIT logs only the first k-point of such a run, so it was probably still working. That is listed as an error, though the stop was ours."}, {"methods": ["SCAN in VASP", "r²SCAN-L in VASP"], "why": "It gave no result. The electrons did not reach self-consistency."}], "notes_on_the_results": {"notes_on_several_methods": [{"methods": ["BLYP", "revPBE", "RPBE", "revPBE+D3"], "note": "Its relaxation moved far from the starting structure, so its bonding may differ from the real crystal's."}]}}